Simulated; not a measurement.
{"formula": "LaZnSi2", "space_group": "I4_1/amd", "property": "relaxed structure and formation energy", "method": {"name": "r²SCAN", "program": "dft", "known_error": "On alloys and other crystals with few anions or none in our tests, it missed measured formation enthalpies by 0.05 eV per atom and volumes by 1.5% on average. Its competing phases and elements may have used any of our builds. Put on one zero, their energies agreed within 0.13 meV per atom in nine of ten, but about one magnetic run in fifty ended in another state."}, "notes": ["A learned potential took the relaxation's first steps, and DFT finished it. No distortion of lower symmetry was looked for, except any that an order of spins or orbitals brings, so the crystal may be unstable against one.", "The hull is built from a list of measured and predicted phases of these elements, in the same method. Most of those were relaxed by a learned potential and then loosely by DFT, which in a few left the potential's cell as it was.", "The states at the Fermi level are averaged over about 0.1 eV.", "A label such as Si1 counts that element's sites, in the structure's order.", "The formation energy is relative to double hcp La, hcp Zn and diamond Si.", "Our list of phases has no other structure of this formula, so none was compared."], "structure": {"origin_choice": 2, "cell": {"a": 4.224, "c": 35.661}, "sites": [["La", "8e", 0, 0.25, 0.301], ["Zn", "8e", 0, 0.25, 0.1258], ["Si", "8e", 0, 0.25, 0.7653], ["Si", "8e", 0, 0.25, 0.8308]], "relaxed_in": "r²SCAN", "before_relaxation": {"source": "a guess, made by putting other elements into another crystal's structure, and relaxing or resizing it with learned potentials", "space_group": "I4_1/amd", "origin_choice": 2, "cell": {"a": 4.203, "c": 35.785}, "sites": [["La", "8e", 0, 0.25, 0.3012], ["Zn", "8e", 0, 0.25, 0.1255], ["Si", "8e", 0, 0.25, 0.7662], ["Si", "8e", 0, 0.25, 0.8319]]}}, "values": {"formation_energy_eV_per_atom": -0.528, "energy_above_hull_meV_per_atom": 63, "cohesive_energy_eV_per_atom": 4.21, "band_gap_eV": 0.0, "states_at_fermi_level_per_eV_per_atom": 0.32, "unenhanced_sommerfeld_coefficient_mJ_per_K2_per_mol_of_atoms": 0.76, "density_g_per_cm3": 5.44, "volume_Å3_per_atom": 19.89, "magnetic_order": "none", "dimensions_of_bonding": 3, "is_polar": false, "nearest_neighbours_Å": {"Si–Si": 2.33, "Zn–Si": 2.62, "La–Si": 3.17}, "neighbours": {"La": "10 Si (6 at 3.17 and 4 at 3.25 Å) and 4 Zn (2 at 3.36 and 2 at 3.40 Å)", "Zn": "4 Si (2 at 2.62 and 2 at 2.65 Å), 4 Zn at 2.99 Å and 4 La (2 at 3.36 and 2 at 3.40 Å)", "Si1": "3 Si (1 at 2.33 and 2 at 2.38 Å) and 6 La (2 at 3.17 and 4 at 3.25 Å)", "Si2": "1 Si at 2.33 Å, 4 Zn (2 at 2.62 and 2 at 2.65 Å) and 4 La at 3.17 Å [1 more Si at 3.15 Å]"}, "lowest_mixture_of_other_formulas": [{"formula": "La3Zn2Si4", "space_group": "C2/m", "share_of_atoms": 0.643, "formation_energy_eV_per_atom": -0.773, "structure_is_from": "Alexandria"}, {"formula": "La2Zn6Si3", "space_group": "P-62m", "share_of_atoms": 0.196, "formation_energy_eV_per_atom": -0.476, "structure_is_by_analogy": true}, {"formula": "Si", "share_of_atoms": 0.161}], "energy_above_that_mixture_meV_per_atom": 63}, "notes_on_the_results": {"notes": ["The relaxed crystal is itself among the listed phases, one built by analogy with a form of LaMgSi₂.", "No lower state came from starting with parallel spins."]}, "run_times": {"relaxation_and_ground_state": ["The learned potential PET-MAD, first guess at the structure, which DFT may not use (16 atoms): 12 s on 4 vCPUs (AMD EPYC).", "r²SCAN single point, 5 runs (16 atoms): from 12 s (121 k-points, light settings) to 22 s (121 k-points, spin-polarised, light settings) on 4 vCPUs (AMD EPYC), summing to 93 s.", "r²SCAN relaxation (16 atoms, 243 k-points, 6 steps): 15 s on 16 vCPUs (AMD EPYC).", "r²SCAN single point with band energies (16 atoms, 243 k-points, bands at 84 k-points): 14 s on 16 vCPUs (AMD EPYC).", "Together these used 15 vCPU-minutes."]}}